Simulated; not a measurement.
{"formula": "CaVF6", "space_group": "P-1", "property": "refractive index and optical absorption", "method": {"name": "r²SCAN+U by independent particles, moved to HSE06's gap, without excitons, local fields, phonons or spin–orbit coupling", "program": "dft", "known_error": "We have no test on magnets, and in our tests on 54 other crystals with direct gaps over 1.2 eV, it missed the refractive index measured below the gap by 3% on average."}, "notes": ["The onsets share the error of HSE06's gap. In our tests on 44 magnetic insulators of 3d metals, HSE06 missed the measured gap, mostly an edge of absorption, by 0.7 eV on average, and was usually too wide.", "Coordinates of k are in the reciprocal axes of the conventional cell.", "The remaining notes are on the crystal's structure and ground state.", "The crystal's structure is within 0.1 Å of space group R-3.", "In our tests on five chlorides and bromides, the gap in r²SCAN with a U was up to 1.5 eV too narrow. We have tested no fluoride, whose gap may be several eV too narrow.", "r²SCAN+U can choose the wrong magnetic order, or give one to a crystal that really has none.", "A U can give moments to a compound with one d electron that really has none, as it does the metal SrVO₃, and VO₂, whose ions really pair.", "With a U, an order of the d orbitals can distort a crystal far more than it really does."], "caution": "Some of these results are doubtful; see the notes after them.", "structure": {"cell": {"a": 5.362, "b": 5.362, "c": 5.699, "alpha": 62.13, "beta": 62.45, "gamma": 60.53}, "sites": [["Ca", "1a", 0, 0, 0], ["V", "1h", 0.5, 0.5, 0.5], ["F", "2i", 0.1669, 0.3909, 0.7204], ["F", "2i", 0.2789, 0.8379, 0.2733], ["F", "2i", 0.3843, 0.7168, 0.7278]], "relaxed_in": "r²SCAN+U (U = 1 eV on V)", "starting_structure": "a calculated one from the Materials Project"}, "values": {"refractive_index_at_long_wavelengths": 1.5, "electronic_permittivity": 2.26, "refractive_index_at_589_nm": 1.52, "refractive_index_at_589_nm_by_polarisation": {"at 59° from a": 1.51, "at 27° from b": 1.52, "at 40° from c": 1.53}, "birefringence_at_long_wavelengths": 0.019, "birefringence_at_589_nm": 0.02, "abbe_number": 41, "onset_of_direct_absorption_at_1_per_μm_eV": 3.39, "onset_above_band_gap_eV": 0.06, "onset_of_direct_absorption_at_10_per_μm_eV": 6.42, "direct_absorption_at_589_nm_per_μm": 0, "efficiency_of_an_ideal_solar_cell_0.5_μm_thick_by_direct_absorption_percent": 0.7}, "ground_state": {"method": "r²SCAN+U", "program": "dft", "energy_above_hull_meV_per_atom": 0, "magnetic_order": "ferromagnetic", "kind_of_order_is_decided_in_this_method": false}, "notes_on_the_results": {"notes": ["Every transition is moved up by 1.92 eV, which makes the least direct gap 3.37 eV, as in HSE06. The band gap in HSE06 is 3.33 eV, and without phonons nothing is absorbed between the two.", "The transition across r²SCAN+U's least direct gap, at a point near k = (0.38, 0.11, 0.43), is forbidden or nearly so: its Kane energy 2|p|²/m is under 0.01 eV. No transition at that point up to 3.0 eV higher has a mean Kane energy of 1 eV.", "The polarisations' onsets lie close together: their spread, from where one reaches 1 per μm to where all do, is 0.04 eV.", "Up to 10 eV, the mean ε₂, smoothed, has peaks of 2.0 at 6.8 eV and 1.2 at 8.8 eV.", "The shift exceeds the gap that it corrects, so the strength of the absorption near the edge is uncertain. Where that absorption is strong, the index is uncertain too, even at long wavelengths. In a magnet one shift for all transitions is crude, and those within an ion's own shell, which colour many such crystals, are missing.", "The remaining notes are on the crystal's structure and ground state.", "The crystal's relaxation began in space group R-3 with 8 atoms in the primitive cell, and didn't keep that symmetry.", "The magnetic order is undecided, since the lowest states are too close to rank with confidence.", "The gap depends on the order: in r²SCAN+U and on the same k-points, another state, with opposed spins and no net moment, has a gap that is 0.07 eV wider."]}, "run_times": {"this_property": ["HSE06 single point with band energies (8 atoms, 60 k-points, bands at 7 k-points, spin-polarised): 37 s on 16 vCPUs (AMD EPYC).", "r²SCAN+U single point with independent-particle optics, 2 runs (8 atoms, 392 k-points, spin-polarised): 25 s (1 k-point for the optics, 22 empty bands) and 3.1 min (36 empty bands) on 16 vCPUs (AMD EPYC).", "Together these used 66 vCPU-minutes."]}}